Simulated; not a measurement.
{"formula": "CaZn3(CO3)4", "space_group": "R32", "property": "phonon spectrum", "method": {"name": "harmonic phonons by finite displacements in r²SCAN", "program": "Our DFT code for the forces and phonopy 4.13 for the dynamical matrices, with our own scripts for the force constants, their interpolation and the sums", "known_error": "In our tests of r²SCAN, 11 of 136 crystals with a measured structure had an imaginary mode, and in 7 crystals whose lowest mode was at 20i to 73i cm⁻¹, VASP's lay within 9 cm⁻¹ of it. Those tests had phonopy's usual interpolation, and not this one, which hasn't been tested against measurement. It's least sure for the softest sound waves, which it can make too stiff or too soft, above all in layers, chains or molecules."}, "notes": ["The force constants are from frozen waves at 4 distinct wavevectors, on a superlattice that is at least 12 Å across.", "The LO–TO splitting is from Born charges and ε∞ found by perturbation theory in our DFT code with r²SCAN.", "The optical frequencies at Γ are without the shift of the longitudinal modes.", "The zone's boundary is listed only where a wave doubles the cell.", "A negative frequency is an imaginary one.", "Wavevectors q are in the reciprocal axes of the conventional cell. After ≡ comes the shortest equivalent one.", "The remaining notes are on the crystal's structure and ground state.", "The gap in r²SCAN is typically 20 to 30% too narrow, by our tests."], "caution": "Some of these results are doubtful; see the notes after them.", "values": {"has_imaginary_modes": true, "most_imaginary_frequency_cm-1": -54, "most_imaginary_at": "Γ", "highest_frequency_cm-1": 1599, "optical_frequencies_at_gamma_cm-1": [-54, 93, 93, 113, 118, 118, 126, 148, 148, 150, 176, 176, 178, 187, 187, 188, 214, 214, 232, 260, 260, 285, 290, 290, 308, 320, 320, 327, 345, 345, 351, 351, 391, 691, 691, 708, 713, 713, 720, 738, 738, 841, 855, 855, 861, 1099, 1108, 1108, 1121, 1419, 1419, 1436, 1436, 1459, 1460, 1486, 1486], "highest_longitudinal_frequency_at_gamma_cm-1": 1599, "frequencies_at_zone_boundary_cm-1": {"q = (0, 1/2, 1) ≡ (1/2, 1/2, 0)": [-43, 71, 96, 102, 116, 121, 135, 141, 151, 155, 159, 170, 171, 187, 189, 199, 204, 212, 214, 221, 224, 242, 244, 252, 261, 267, 281, 290, 300, 315, 326, 327, 342, 349, 360, 396, 695, 696, 704, 710, 714, 732, 733, 736, 843, 854, 857, 862, 1103, 1111, 1111, 1116, 1392, 1403, 1419, 1455, 1463, 1492, 1501, 1597], "q = (1/2, 0, 1/2)": [41, 78, 91, 96, 96, 110, 120, 141, 150, 151, 159, 162, 167, 172, 177, 187, 193, 198, 210, 212, 222, 236, 253, 258, 265, 279, 294, 298, 303, 313, 320, 329, 349, 360, 376, 388, 694, 699, 701, 709, 714, 728, 734, 738, 849, 850, 857, 862, 1100, 1109, 1113, 1117, 1422, 1426, 1432, 1451, 1459, 1474, 1497, 1542], "q = (0, 0, 3/2) ≡ (0, 1, 1/2)": [89, 89, 113, 120, 120, 127, 127, 127, 138, 138, 141, 167, 167, 172, 190, 190, 214, 214, 225, 226, 238, 248, 248, 260, 269, 271, 271, 291, 291, 310, 323, 325, 325, 374, 374, 382, 695, 695, 696, 718, 718, 728, 737, 737, 847, 847, 857, 862, 1103, 1112, 1112, 1119, 1385, 1392, 1392, 1439, 1439, 1540, 1556, 1556]}, "dispersion_cm-1": {"(ζ, 0, 0)": {"ζ = 0": [-54, 0, 0, 0, 93, 95, 113, 118, 119, 126, 148, 150, 156, 176, 178, 183, 187, 187, 188, 214, 232, 248, 260, 278, 285, 290, 294, 308, 320, 327, 331, 345, 351, 351, 382, 391, 691, 692, 708, 713, 713, 720, 738, 739, 841, 855, 855, 861, 1099, 1107, 1108, 1121, 1419, 1436, 1436, 1459, 1460, 1466, 1486, 1599], "ζ = 3/4*": [-42, 86, 93, 110, 112, 120, 126, 137, 142, 155, 164, 174, 181, 184, 196, 196, 201, 204, 209, 221, 230, 236, 245, 250, 256, 267, 274, 288, 315, 317, 327, 332, 337, 340, 371, 397, 691, 697, 700, 714, 717, 729, 735, 738, 843, 854, 856, 863, 1103, 1110, 1113, 1116, 1393, 1407, 1414, 1441, 1458, 1494, 1521, 1589], "ζ = 3/2": [-43, 71, 96, 102, 116, 121, 135, 141, 151, 155, 159, 170, 171, 187, 189, 199, 204, 212, 214, 221, 224, 242, 244, 252, 261, 267, 281, 290, 300, 315, 326, 327, 342, 349, 360, 396, 695, 696, 704, 710, 714, 732, 733, 736, 843, 854, 857, 862, 1103, 1111, 1111, 1116, 1392, 1403, 1419, 1455, 1463, 1492, 1501, 1597]}, "(ζ, ζ, 0)": {"ζ = 0": [-54, 0, 0, 0, 93, 95, 113, 118, 119, 126, 148, 150, 156, 176, 178, 183, 187, 187, 188, 214, 232, 248, 260, 278, 285, 290, 294, 308, 320, 327, 331, 345, 351, 351, 382, 391, 691, 692, 708, 713, 713, 720, 738, 739, 841, 855, 855, 861, 1099, 1107, 1108, 1121, 1419, 1436, 1436, 1459, 1460, 1466, 1486, 1599], "ζ = 1/3*": [-37, 60, 79, 102, 111, 114, 132, 145, 145, 150, 159, 162, 167, 181, 185, 194, 201, 207, 210, 220, 231, 239, 241, 259, 262, 275, 288, 291, 305, 319, 328, 337, 341, 353, 357, 395, 695, 698, 703, 710, 713, 730, 734, 736, 842, 854, 856, 862, 1101, 1110, 1113, 1116, 1403, 1409, 1422, 1456, 1462, 1487, 1498, 1597], "ζ = 1/2": [-43, 71, 96, 102, 116, 121, 135, 141, 151, 155, 159, 170, 171, 187, 189, 199, 204, 212, 214, 221, 224, 242, 244, 252, 261, 267, 281, 290, 300, 315, 326, 327, 342, 349, 360, 396, 695, 696, 704, 710, 714, 732, 733, 736, 843, 854, 857, 862, 1103, 1111, 1111, 1116, 1392, 1403, 1419, 1455, 1463, 1492, 1501, 1597]}, "(0, 0, ζ)": {"ζ = 0": [-26, 0, 0, 0, 93, 93, 118, 118, 126, 126, 148, 148, 171, 176, 176, 179, 187, 187, 205, 214, 214, 232, 260, 260, 287, 290, 290, 320, 320, 323, 345, 345, 351, 351, 380, 391, 691, 691, 708, 713, 713, 720, 738, 738, 852, 855, 855, 869, 1099, 1107, 1107, 1121, 1419, 1419, 1436, 1436, 1460, 1462, 1486, 1486], "ζ = 3/4*": [24, 85, 89, 105, 114, 128, 131, 137, 143, 149, 160, 172, 174, 179, 180, 193, 199, 200, 205, 212, 214, 233, 247, 250, 258, 269, 276, 292, 305, 317, 325, 334, 348, 356, 375, 397, 688, 696, 701, 715, 717, 726, 737, 738, 845, 855, 856, 867, 1103, 1111, 1111, 1117, 1396, 1413, 1423, 1448, 1458, 1471, 1512, 1568], "ζ = 1*": [-48, 99, 103, 108, 109, 121, 126, 135, 143, 154, 163, 179, 181, 183, 194, 196, 204, 210, 219, 221, 222, 243, 243, 244, 253, 263, 267, 291, 315, 316, 326, 332, 333, 337, 378, 397, 689, 697, 698, 716, 719, 727, 737, 737, 843, 854, 856, 864, 1103, 1111, 1112, 1117, 1389, 1405, 1409, 1439, 1454, 1500, 1530, 1584], "ζ = 3/2": [89, 89, 113, 120, 120, 127, 127, 127, 138, 138, 141, 167, 167, 172, 190, 190, 214, 214, 225, 226, 238, 248, 248, 260, 269, 271, 271, 291, 291, 310, 323, 325, 325, 374, 374, 382, 695, 695, 696, 718, 718, 728, 737, 737, 847, 847, 857, 862, 1103, 1112, 1112, 1119, 1385, 1392, 1392, 1439, 1439, 1540, 1556, 1556]}}, "density_of_states": {"bin_width_cm-1": 100, "percent_of_modes": [5, 23, 19, 13, 0, 0, 4, 10, 7, 0, 0, 7, 0, 1, 9, 3], "percent_imaginary": 0.6}, "mean_frequency_cm-1": null, "zero_point_energy_meV_per_atom": null, "vibrational_entropy_J_per_K_mol_atoms": null, "isochoric_heat_capacity_J_per_K_mol_atoms": null}, "structure": {"cell": {"a": 9.53, "c": 7.807}, "sites": [["Ca", "3a", 0, 0, 0], ["Zn", "9d", 0.5379, 0, 0], ["C", "3b", 0, 0, 0.5], ["C", "9e", 0.4581, 0, 0.5], ["O", "9e", 0.5932, 0, 0.5], ["O", "9e", 0.8651, 0, 0.5], ["O", "18f", 0.0076, 0.2054, 0.1807]], "relaxed_in": "r²SCAN", "starting_structure": "a calculated one from the Alexandria database"}, "ground_state": {"method": "r²SCAN", "program": "our DFT code", "energy_above_hull_meV_per_atom": 16, "magnetic_order": "none"}, "notes_on_the_results": {"notes": ["For the interpolation, each force constant, apart from the dipoles' part, which is summed by Ewald's method, is shared among its pair's periodic images, with weights that fall as the seventh power of their distance, and the shares are then adjusted to meet Born and Huang's conditions of rotational invariance and zero stress. That leaves the modes at the superlattice's own wavevectors as they were calculated.", "There are imaginary modes at 2 of the 4 wavevectors that were calculated. The lowest calculated mode is 54i cm⁻¹ at Γ. It has 67% of its kinetic energy on O, 16% on Zn and 16% on Ca. O moves furthest. So the crystal would distort at 0 K, unless zero-point motion prevents it. Heat can make such a structure stable, which harmonic phonons can't show.", "The sums over the modes don't count as values, since they need every mode to be real. With every imaginary mode, which is 0.6% of all, taken as a real one of the same size, the sums over the zone give a mean frequency of 551 cm⁻¹, a zero-point energy of 102.5 meV per atom, and at 298 K an entropy of 17.5 and a heat capacity of 15.7 J/(K·mol of atoms). The lowest gap in the spectrum runs from 398 to 688 cm⁻¹.", "The dispersion's lines are in the reciprocal axes of the conventional cell, and run from Γ up to the wave that doubles the primitive cell. A point with * is interpolated, which is least sure for the lowest branches, and can make a real mode imaginary, or an imaginary one real. At ζ = 0 the longitudinal modes have their shift for that direction."]}, "run_times": {"this_property": ["Our DFT code, r²SCAN single point, 27 runs (20 atoms, 4×4×4 k-mesh): 14 to 21 s each on 4 vCPUs (AMD EPYC), summing to 8.4 min.", "Our DFT code, r²SCAN single point, 75 runs (40 atoms, 32 k-points): 11 to 24 s each on 16 vCPUs, summing to 18 min.", "Our DFT code, r²SCAN DFPT permittivity and Born charges with their ground state (20 atoms, 54 k-points, further k-points of its own for the field's response): 12 s on 16 vCPUs (AMD EPYC).", "phonopy, phonon spectrum and thermal properties from given force constants (20 atoms): 4 s on 4 vCPUs (AMD EPYC).", "phonopy, phonon spectrum and thermal properties from given force constants (20 atoms): 36 s on 1 vCPU (Intel Xeon).", "phonopy, phonon density of states from given force constants (20 atoms): 8 s on 1 vCPU (Intel Xeon).", "phonopy, phonon dispersion from given force constants (20 atoms): 1 s on 1 vCPU (Intel Xeon).", "Together these used 5.5 vCPU-hours."]}}